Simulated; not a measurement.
{"formula": "Pd6AlTe", "space_group": "P4/mmm", "property": "Bader charges", "method": {"name": "r²SCAN, with Bader's analysis of the density", "program": "our DFT code", "known_error": "In our tests on over 100 crystals, our DFT code's and VASP's mean charges of an element differed by 0.01 e in the median, and by about 0.3 e at most, in perchlorates, where our DFT code's match a calculation with all the electrons."}, "notes": ["Sites are numbered by element in the order of the structure's list, and are given only where an element's atoms differ by 0.05 e or more.", "A Bader charge is not an oxidation state: in a salt it's usually smaller, and in an alloy it also counts how the atoms share the space.", "Our own script averages the atoms' charges, and gives any maximum of the density on a bond between two like atoms of a non-metal or metalloid to those atoms.", "Electrons between the atoms, as in an electride, count as an atom's unless the density has a maximum there.", "The values leave out spin–orbit coupling."], "values": {"mean_charges_e": {"Pd": -0.34, "Al": 1.73, "Te": 0.33}, "charges_of_unlike_sites_e": {"Pd1": -0.43, "Pd2": -0.13, "Pd3": -0.37}, "mean_basin_volumes_Å3": {"Pd": 16.4, "Al": 7.5, "Te": 18.9}}, "structure": {"cell": {"a": 3.964, "c": 7.945}, "sites": [["Pd", "1a", 0, 0, 0], ["Pd", "1b", 0, 0, 0.5], ["Pd", "4i", 0, 0.5, 0.2354], ["Al", "1c", 0.5, 0.5, 0], ["Te", "1d", 0.5, 0.5, 0.5]], "relaxed_in": "r²SCAN", "starting_structure": "a calculated one from the Alexandria database"}, "ground_state": {"method": "r²SCAN", "program": "our DFT code", "energy_above_hull_meV_per_atom": 64, "magnetic_order": "none"}, "run_times": {"this_property": ["Our DFT code, r²SCAN single point with Bader charges (8 atoms, 810 k-points): 20 s on 4 vCPUs (AMD EPYC)."]}}